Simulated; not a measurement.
{"formula": "AuSbTe", "space_group": "C2/c", "property": "effective masses", "method": {"name": "r²SCAN+rVV10 without spin–orbit coupling or phonons, as the bare bands' conductivity masses, averaged over each edge's carriers at 300 K", "program": "The DFT code and BoltzTraP2 26.3.1"}, "notes": ["A carrier's mass is the harmonic mean over directions.", "The distance to the next band is the least at one k-point, among the states within 0.1 eV of the edge.", "Spin–orbit coupling on its heavy atoms can change the masses markedly.", "Coordinates of k are in the reciprocal axes of the conventional cell.", "The remaining notes are on the crystal's structure and ground state.", "The ground state's two gaps alone don't show whether spin–orbit coupling has inverted the bands.", "Without spin–orbit coupling, a narrow gap in r²SCAN+rVV10 of a compound of Sb, Te, Hg or Tl can be too wide as well as too narrow."], "caution": "Some of these results are doubtful; see the notes after them.", "structure": {"cell": {"a": 12.053, "b": 4.527, "c": 12.442, "beta": 106}, "sites": [["Au", "8f", 0.1282, 0.2249, 0.1273], ["Sb", "8f", 0.0296, 0.2185, 0.9045], ["Te", "8f", 0.1995, 0.1507, 0.3544]], "relaxed_in": "r²SCAN+rVV10", "starting_structure": "a calculated one from the Open Quantum Materials Database"}, "values": {"electron_mass_mₑ": 0.27, "electron_masses_by_direction_mₑ": {"at 11° from the normal to the bc plane": 0.14, "along b": 0.45, "at 11° from c": 0.53}, "electron_density_of_states_mass_mₑ": 0.96, "effective_density_of_conduction_states_at_300_K_per_cm3": 2.4e+19, "conduction_bottom_at": "near k = (0.45, 0.47, −0.41)", "distance_to_the_next_conduction_band_eV": 0.36, "hole_mass_mₑ": 0.24, "hole_masses_by_direction_mₑ": {"at 29° from c": 0.18, "along b": 0.21, "at 29° from the normal to the bc plane": 0.45}, "hole_density_of_states_mass_mₑ": 0.74, "effective_density_of_valence_states_at_300_K_per_cm3": 1.6e+19, "valence_top_at": "near k = (1, 0.25, 0)", "distance_to_the_next_valence_band_eV": 0.07}, "ground_state": {"method": "r²SCAN+rVV10", "program": "dft", "energy_above_hull_meV_per_atom": 0, "magnetic_order": "none"}, "notes_on_the_results": {"notes": ["The valence band comes within 0.02 eV of its top at a point near k = (0.94, 0.26, −0.07) too.", "The gap of these bands, 0.23 eV, is well under HSE06's with spin–orbit coupling, 0.39, so a light band's mass is probably too light."], "on_the_method": {"known_error": "These bands' gap is far from HSE06's, which our tests don't cover, and a light band's mass can then be off by a factor of two or more."}}, "run_times": {"this_property": ["r²SCAN+rVV10 single point with band energies, 7 runs (12 atoms, 96 k-points): from 7 s (bands at 1 k-point) to 32 s (bands at 320 k-points) on 16 vCPUs (AMD EPYC), summing to 2.6 min.", "BoltzTraP2, band interpolation and Boltzmann transport (12 atoms, 5 bands, 791 irreducible k-points): 26 s on 4 vCPUs (Intel Xeon).", "Together these used 44 vCPU-minutes."]}}